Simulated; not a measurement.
{"formula": "SrNiF6", "space_group": "R-3m", "property": "Bader charges", "method": {"name": "r²SCAN+U (U = 2.4 eV on Ni), with Bader's analysis of the density", "program": "our DFT code", "known_error": "In our tests on over 100 crystals, our DFT code's and VASP's mean charges of an element differed by 0.01 e in the median, and by about 0.3 e at most, in perchlorates, where our DFT code's match a calculation with all the electrons."}, "notes": ["A Bader charge is not an oxidation state: in a salt it's usually smaller, and in an alloy it also counts how the atoms share the space.", "Our own script averages the atoms' charges, and gives any maximum of the density on a bond between two like atoms of a non-metal or metalloid to those atoms.", "The remaining notes are on the crystal's structure and ground state.", "In a compound of low-spin Fe, Co or Ni without moments, the gap in r²SCAN+U can be too wide as well as too narrow."], "values": {"mean_charges_e": {"Sr": 1.78, "Ni": 1.89, "F": -0.61}, "mean_basin_volumes_Å3": {"Sr": 16.1, "Ni": 6.0, "F": 12.4}}, "structure": {"cell": {"a": 7.105, "c": 6.626}, "sites": [["Sr", "3a", 0, 0, 0], ["Ni", "3b", 0, 0, 0.5], ["F", "18h", 0.115, 0.885, 0.6614]], "relaxed_in": "r²SCAN+U (U = 2.4 eV on Ni)", "starting_structure": "a measured one from the Crystallography Open Database"}, "ground_state": {"method": "r²SCAN+U", "program": "our DFT code", "energy_above_hull_meV_per_atom": 0, "magnetic_order": "none"}, "run_times": {"this_property": ["Our DFT code, r²SCAN+U single point with Bader charges (8 atoms, 432 k-points): 11 s on 4 vCPUs (AMD EPYC)."]}}